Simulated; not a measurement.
{"material": "amorphous SiO₂/largely crystalline HfO₂ with an oxide layer of 75% Li and 25% Eu", "family": "dipole layers between amorphous silica and largely crystalline hafnia", "design": {"dopant": "Li", "codopant": "Eu", "share": 25}, "added_cations_1e14_per_cm2": {"Eu": 1.81, "Li": 5.44}, "method": "Learned potentials made this structure. NEP89 quenched the two films, and PET-MAD relaxed them, and then, with every mass set to 25 u, melted the middle of the stack at 5000 K, held it at 3200 K for 4.5 ps, cooled it to 1400 K in 9 ps and then to 100 K, and relaxed it. r²SCAN in VASP at 420 eV (PAW, Γ point, dipole correction) then relaxed it for up to 12 steps, towards 0.12 eV/Å. Atoms tagged 0 stayed where the potentials put them, and those tagged 2 moved as one body. A threshold shift is the vacuum step of a blank, which is the same stack with a layer of HfO₂, less this stack's. The learned potential is poor for open 4f shells, so it melted Y in place of Eu, and only the DFT relaxation tells the two apart. There Eu is trivalent, with its 4f electrons held in the core, so their levels are left out of the gap. Our DFT code has no PAW file of Eu, Gd or Yb with 4f in the core, so VASP calculated these cells. The undoped ones are our DFT code's.", "check_against_measurements": "This method missed its check: for six elements, differences between mean shifts were 0.32 V off, where 0.25 was allowed and predicting no change gives 0.44. That supports a large change's direction, and not its size. The other quantities are unchecked. No measured shift was compared for Eu. No measured shift was compared for Li.", "limits": "There is no silicon channel, gate metal or fixed charge, and the layer was put at the interface by hand. The potentials have no explicit long-range electrostatics. PET-MAD's energies favour large dipoles more than r²SCAN's do, so it probably exaggerates differences between layers. The slab's free faces can set its gap. The melt's height is fixed by an assumed volume for each oxide, which the added thickness mostly repeats.", "note": "This is one small glass. Its step scatters from glass to glass by 0.6 to 1.2 V, depending on the layer, so only the mean of many is a prediction. A state's shares are of its weight inside VASP's PAW spheres, and another division would give other shares.", "zero_of_the_shifts": "The blank only adds HfO₂ to HfO₂, which should shift nothing, yet its vacuum step lies 0.26 ± 0.05 V from that of the stack with no layer, for an unknown cause. So the zero of these shifts is unsure by about that much, and those from the blank were mostly more negative than the measured ones.", "threshold_shift_of_all_cells_V": {"mean": -0.708, "standard_error": 0.075, "cells": 128, "mean_from_the_stack_with_no_layer": -0.443}, "r2SCAN": {"vacuum_step_hafnia_less_silica_eV": 0.964, "slab_gap_eV": 3.201, "highest_filled_state_shares": {"O": 0.91, "Si": 0.0, "Hf": 0.07, "Li": 0.02, "Eu": 0.0}, "lowest_empty_state_shares": {"O": 0.56, "Si": 0.38, "Hf": 0.0, "Li": 0.04, "Eu": 0.03}, "threshold_shift_V": -2.303, "largest_force_left_eV_per_angstrom": 0.089, "dopants": {"Eu": {"effective_coordination_number": 5.62, "oxygen_bond_angstrom": 2.292, "share_of_its_oxygens_on_Si": 0.83, "share_of_its_oxygens_on_Hf": 0.33}, "Li": {"effective_coordination_number": 2.91, "oxygen_bond_angstrom": 1.944, "share_of_its_oxygens_on_Si": 0.87, "share_of_its_oxygens_on_Hf": 0.2}}, "Si_O_Si_bridges": 39, "oxygens_on_one_Si": 18, "O_O_bonds": 0}, "structure_from_the_learned_potentials": {"cell_angstrom": [10.5, 10.5, 28.0], "elements": "O Si O O O O Si O O O Si O O O Si O O Si O Si O Si O O O Si O Si Si O Si Si O O O O Si O O O O O Si O O O O O Si Si Si Si O O O O O O O O Si O O Si Si Si O O Si O Si O Hf O O O Hf Hf Hf O O O Hf Hf O O O Hf Hf O O Hf O O O O Hf O O Hf Hf Hf O O O O O O Hf O Hf O O O O O Hf O Hf Hf O Hf O Hf O O O O O O Hf O Hf O O O O O Hf Hf O O O O O Li Li Eu O Li Li O Li O O Eu Li O", "tags": "10101111011001011011101010001011110111000010000100101010010000010110110022222221112212211212111112211222112221112121212121212121221122121211121111111111111111", "positions_angstrom": [[4.98, 2.956, 15.165], [9.276, 6.598, 8.928], [1.139, 10.2, 10.212], [2.996, 5.014, 5.211], [6.97, 2.262, 11.105], [5.57, 8.72, 12.642], [7.111, 5.087, 14.042], [8.02, 8.416, 11.85], [1.563, 6.036, 6.942], [8.784, 6.465, 10.479], [0.163, 0.586, 11.266], [9.256, 2.443, 7.495], [2.486, 1.594, 8.935], [3.821, 10.288, 13.834], [8.118, 1.306, 7.384], [6.73, 10.273, 10.901], [3.64, 7.704, 14.141], [5.619, 5.34, 8.482], [2.355, 1.864, 13.866], [2.607, 0.285, 9.923], [6.103, 4.245, 13.027], [3.418, 9.474, 7.465], [9.195, 0.59, 10.494], [8.483, 7.932, 8.409], [0.164, 0.106, 12.735], [4.455, 5.193, 5.914], [5.246, 6.572, 5.551], [1.819, 4.564, 6.278], [3.394, 1.096, 12.951], [4.248, 5.209, 7.571], [4.705, 8.916, 14.016], [0.398, 3.56, 10.489], [6.298, 5.925, 15.101], [1.433, 4.694, 10.937], [0.328, 7.123, 8.874], [7.827, 5.923, 12.773], [6.957, 9.545, 12.412], [9.331, 3.826, 10.675], [0.644, 3.569, 8.782], [4.739, 2.2, 7.628], [10.146, 8.079, 6.5], [4.772, 8.794, 6.889], [8.836, 7.039, 12.096], [6.522, 4.073, 7.963], [7.016, 1.912, 6.35], [3.622, 9.763, 9.068], [6.17, 6.789, 8.009], [3.338, 0.618, 11.345], [5.922, 2.996, 6.872], [5.887, 7.631, 6.636], [7.679, 1.053, 10.37], [8.675, 8.676, 6.984], [5.666, 8.994, 15.294], [8.685, 10.321, 7.033], [0.776, 2.102, 11.071], [0.257, 4.085, 6.175], [2.465, 3.141, 6.799], [8.092, 3.875, 14.483], [2.119, 8.528, 7.318], [7.323, 1.287, 8.799], [10.026, 3.853, 7.628], [3.101, 0.407, 6.732], [5.366, 3.873, 5.612], [2.679, 7.344, 15.408], [0.922, 7.451, 7.381], [4.81, 3.434, 13.655], [3.7, 7.206, 16.697], [9.201, 5.213, 8.029], [9.377, 4.187, 15.436], [5.602, 5.282, 10.048], [3.167, 1.871, 7.48], [7.318, 8.254, 6.146], [9.725, 2.402, 21.26], [8.37, 9.406, 22.72], [3.12, 5.901, 22.73], [8.37, 5.901, 22.722], [9.738, 5.9, 21.253], [7.069, 4.149, 22.359], [9.738, 9.403, 21.251], [3.957, 4.39, 16.968], [6.892, 6.84, 17.909], [4.267, 9.389, 19.189], [1.823, 7.651, 22.36], [7.075, 7.652, 22.351], [1.845, 6.097, 18.756], [8.312, 0.666, 20.77], [5.92, 2.404, 22.788], [0.133, 2.187, 17.211], [8.554, 7.673, 18.546], [3.062, 4.144, 20.779], [1.766, 6.044, 15.101], [1.816, 0.654, 22.367], [9.099, 3.687, 16.955], [2.004, 9.173, 18.139], [4.436, 5.94, 19.053], [6.484, 4.246, 17.432], [7.352, 9.973, 15.72], [0.668, 2.402, 22.789], [5.591, 4.149, 20.975], [10.284, 7.49, 15.029], [2.876, 4.415, 18.68], [4.486, 5.902, 21.257], [0.342, 4.149, 20.977], [5.93, 5.907, 22.78], [4.049, 2.46, 19.059], [1.58, 3.531, 17.452], [3.074, 7.654, 20.776], [5.59, 0.656, 20.975], [4.474, 2.403, 21.266], [9.412, 5.777, 15.368], [3.07, 0.505, 18.642], [9.199, 0.637, 17.033], [5.931, 9.4, 22.781], [3.551, 4.412, 13.518], [5.601, 7.653, 20.963], [6.718, 1.137, 16.629], [7.069, 0.654, 22.359], [9.422, 2.4, 19.071], [4.485, 9.403, 21.259], [0.311, 9.714, 17.245], [3.112, 2.405, 22.748], [3.108, 7.611, 18.698], [8.313, 4.143, 20.771], [5.329, 2.463, 17.206], [0.679, 5.905, 22.784], [9.564, 9.501, 19.128], [3.119, 9.405, 22.731], [6.807, 2.282, 18.88], [0.342, 0.656, 20.976], [3.061, 0.665, 20.781], [5.497, 5.921, 16.984], [3.826, 1.068, 16.908], [1.817, 4.149, 22.366], [8.362, 2.404, 22.739], [1.133, 0.962, 18.468], [0.352, 7.652, 20.967], [0.176, 3.275, 15.117], [8.325, 7.654, 20.766], [7.966, 0.639, 18.604], [8.08, 3.997, 18.69], [7.403, 9.362, 17.751], [0.678, 9.399, 22.783], [9.022, 8.968, 15.156], [9.147, 5.774, 19.13], [10.147, 7.18, 12.94], [2.726, 0.501, 15.449], [2.375, 5.229, 12.387], [2.399, 3.818, 15.312], [0.921, 0.718, 15.972], [7.297, 8.527, 9.99], [0.528, 1.205, 14.154], [1.528, 8.516, 15.566], [1.95, 5.166, 9.282], [4.682, 2.099, 12.708], [7.302, 10.474, 13.628], [7.321, 4.335, 11.068], [5.293, 1.375, 11.152], [10.021, 7.792, 17.168]]}, "structure_after_r2SCAN": {"cell_angstrom": [10.5, 10.5, 28.0], "elements": "O Si O O O O Si O O O Si O O O Si O O Si O Si O Si O O O Si O Si Si O Si Si O O O O Si O O O O O Si O O O O O Si Si Si Si O O O O O O O O Si O O Si Si Si O O Si O Si O Hf O O O Hf Hf Hf O O O Hf Hf O O O Hf Hf O O Hf O O O O Hf O O Hf Hf Hf O O O O O O Hf O Hf O O O O O Hf O Hf Hf O Hf O Hf O O O O O O Hf O Hf O O O O O Hf Hf O O O O O Li Li Eu O Li Li O Li O O Eu Li O", "tags": "10101111011001011011101010001011110111000010000100101010010000010110110022222221112212211212111112211222112221112121212121212121221122121211121111111111111111", "positions_angstrom": [[4.809, 2.782, 15.084], [9.276, 6.598, 8.928], [1.052, 10.13, 10.019], [2.996, 5.014, 5.211], [6.85, 2.028, 11.168], [5.379, 8.545, 12.485], [6.913, 4.905, 13.956], [7.868, 8.23, 11.813], [1.563, 6.036, 6.942], [8.741, 6.362, 10.438], [0.089, 0.433, 11.153], [9.256, 2.443, 7.495], [2.486, 1.594, 8.935], [3.646, 10.051, 13.759], [8.118, 1.306, 7.384], [6.63, 10.072, 10.788], [3.443, 7.466, 13.965], [5.619, 5.34, 8.482], [2.157, 1.605, 13.82], [2.532, 0.24, 9.868], [5.876, 4.116, 12.932], [3.418, 9.474, 7.465], [9.101, 0.414, 10.451], [8.483, 7.932, 8.409], [0.156, -0.135, 12.589], [4.455, 5.193, 5.914], [5.246, 6.572, 5.551], [1.819, 4.564, 6.278], [3.238, 0.886, 12.922], [4.248, 5.209, 7.571], [4.522, 8.673, 13.881], [0.297, 3.448, 10.475], [6.111, 5.709, 15.046], [1.193, 4.62, 11.077], [0.328, 7.123, 8.874], [7.676, 5.758, 12.714], [6.789, 9.354, 12.327], [9.208, 3.611, 10.52], [0.644, 3.569, 8.782], [4.739, 2.2, 7.628], [10.146, 8.079, 6.5], [4.772, 8.794, 6.889], [8.708, 6.875, 12.069], [6.522, 4.073, 7.963], [7.016, 1.912, 6.35], [3.622, 9.763, 9.068], [6.17, 6.789, 8.009], [3.198, 0.448, 11.317], [5.922, 2.996, 6.872], [5.887, 7.631, 6.636], [7.587, 0.885, 10.357], [8.675, 8.676, 6.984], [5.491, 8.717, 15.148], [8.685, 10.321, 7.033], [0.681, 1.965, 10.993], [0.257, 4.085, 6.175], [2.465, 3.141, 6.799], [7.863, 3.628, 14.302], [2.119, 8.528, 7.318], [7.323, 1.287, 8.799], [10.026, 3.853, 7.628], [3.101, 0.407, 6.732], [5.366, 3.873, 5.612], [2.47, 7.08, 15.222], [0.922, 7.451, 7.381], [4.617, 3.266, 13.578], [3.458, 6.908, 16.527], [9.201, 5.213, 8.029], [9.132, 3.881, 15.293], [5.54, 5.303, 10.038], [3.167, 1.871, 7.48], [7.318, 8.254, 6.146], [9.436, 2.114, 21.095], [8.081, 9.117, 22.555], [2.831, 5.613, 22.565], [8.081, 5.613, 22.557], [9.449, 5.612, 21.088], [6.78, 3.861, 22.194], [9.449, 9.114, 21.086], [3.688, 4.098, 16.89], [6.617, 6.55, 17.823], [3.994, 9.119, 19.029], [1.534, 7.363, 22.195], [6.786, 7.364, 22.186], [1.592, 5.838, 18.567], [8.023, 0.377, 20.605], [5.631, 2.115, 22.623], [-0.159, 1.889, 17.078], [8.284, 7.385, 18.419], [2.773, 3.856, 20.614], [1.565, 5.787, 14.836], [1.526, 0.365, 22.202], [8.81, 3.391, 16.804], [1.763, 8.888, 17.978], [4.16, 5.671, 18.907], [6.221, 3.965, 17.316], [7.153, 9.71, 15.618], [0.379, 2.114, 22.624], [5.302, 3.861, 20.81], [10.071, 7.214, 14.969], [2.575, 4.144, 18.556], [4.197, 5.614, 21.092], [0.053, 3.861, 20.812], [5.641, 5.619, 22.615], [3.782, 2.16, 18.926], [1.27, 3.233, 17.381], [2.785, 7.366, 20.611], [5.301, 0.368, 20.81], [4.185, 2.115, 21.102], [9.241, 5.465, 15.209], [2.793, 0.23, 18.497], [8.904, 0.347, 16.873], [5.642, 9.112, 22.616], [3.328, 4.188, 13.404], [5.312, 7.365, 20.798], [6.419, 0.827, 16.545], [6.78, 0.366, 22.194], [9.13, 2.099, 18.909], [4.196, 9.115, 21.094], [0.05, 9.447, 17.171], [2.822, 2.116, 22.583], [2.861, 7.338, 18.542], [8.024, 3.854, 20.606], [5.071, 2.187, 17.118], [0.39, 5.617, 22.619], [9.294, 9.221, 18.979], [2.83, 9.116, 22.566], [6.537, 2.01, 18.75], [0.053, 0.368, 20.811], [2.772, 0.377, 20.616], [5.235, 5.624, 16.904], [3.531, 0.837, 16.766], [1.528, 3.861, 22.201], [8.073, 2.115, 22.574], [0.845, 0.654, 18.328], [0.064, 7.364, 20.802], [-0.097, 2.925, 14.992], [8.036, 7.366, 20.601], [7.679, 0.366, 18.465], [7.816, 3.72, 18.544], [7.17, 9.06, 17.603], [0.389, 9.111, 22.618], [8.731, 8.62, 14.967], [8.885, 5.487, 18.969], [10.048, 6.967, 12.87], [2.442, 0.16, 15.34], [1.978, 5.276, 12.679], [2.177, 3.51, 15.22], [0.641, 0.407, 15.861], [7.073, 8.245, 9.946], [0.312, 0.953, 14.06], [1.314, 8.236, 15.419], [1.748, 5.346, 9.537], [4.516, 1.896, 12.678], [7.089, 10.309, 13.534], [7.196, 4.141, 11.007], [5.195, 1.112, 11.189], [9.757, 7.531, 17.034]]}, "run_times": ["melt and quench of 2 cells with the learned potential PET-MAD, 64 runs (158 atoms): 2,385 to 8,023 s each on 4 vCPUs (AMD EPYC, Intel Xeon).", "r²SCAN relaxation in VASP, 128 runs (158 atoms): 841 to 3,343 s each on 16 vCPUs (AMD EPYC, Intel Xeon).", "HSE06 single point in VASP, 4 runs (158 atoms): 1,158 to 1,667 s each on 16 vCPUs (AMD EPYC, Intel Xeon)."]}